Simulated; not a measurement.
{"formula": "Ca3Cu2Zn2Bi4", "space_group": "P-3m1", "property": "Bader charges", "method": {"name": "r²SCAN+rVV10, with Bader's analysis of the density", "program": "our DFT code", "known_error": "In our tests on over 100 crystals, our DFT code's and VASP's mean charges of an element differed by 0.01 e in the median, and by about 0.3 e at most, in perchlorates, where our DFT code's match a calculation with all the electrons."}, "notes": ["Sites are numbered by element in the order of the structure's list, and are given only where an element's atoms differ by 0.05 e or more.", "A Bader charge is not an oxidation state: in a salt it's usually smaller, and in an alloy it also counts how the atoms share the space.", "Our own script averages the atoms' charges, and gives any maximum of the density on a bond between two like atoms of a non-metal or metalloid to those atoms.", "Electrons between the atoms, as in an electride, count as an atom's unless the density has a maximum there.", "The values leave out spin–orbit coupling."], "values": {"mean_charges_e": {"Ca": 1.41, "Cu": -0.29, "Zn": 0.32, "Bi": -1.08}, "charges_of_unlike_sites_e": {"Bi1": -1.0, "Bi2": -1.15}, "mean_basin_volumes_Å3": {"Ca": 15.0, "Cu": 19.8, "Zn": 18.8, "Bi": 39.5}}, "structure": {"cell": {"a": 4.543, "c": 15.679}, "sites": [["Ca", "1a", 0, 0, 0], ["Ca", "2c", 0, 0, 0.2613], ["Cu", "2d", "1/3", "2/3", 0.1389], ["Zn", "2d", "1/3", "2/3", 0.5623], ["Bi", "2d", "1/3", "2/3", 0.3818], ["Bi", "2d", "1/3", "2/3", 0.8708]], "relaxed_in": "r²SCAN+rVV10", "starting_structure": "a calculated one from the Alexandria database"}, "ground_state": {"method": "r²SCAN+rVV10", "program": "our DFT code", "energy_above_hull_meV_per_atom": 86, "magnetic_order": "none"}, "run_times": {"this_property": ["Our DFT code, r²SCAN+rVV10 single point with Bader charges (11 atoms, 450 k-points): 18 s on 16 vCPUs (Intel Xeon)."]}}